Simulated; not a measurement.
{"property": "migration barrier of a dopant or an impurity", "host": "Si", "host_structure": "diamond-cubic", "guest": "Sb", "defect": "interstitial Sb", "charge": 1, "unpaired_electrons": 0, "choice_of_charge": "A rough first look in r²SCAN tried the charges +3, +1, 0 and −1. This one was taken as the lowest of those over part of the gap. It needn't be the stable one at a given Fermi level.", "definition": "The highest point of the lowest path that was found on which the guest can travel without end in at least one direction, counted from the defect's lowest form (a form is a relaxed local minimum), at a fixed charge and spin. As for diffusion in equilibrium, the path needn't pass through that form, though a guest that starts there has to get out of it first. The guest may take a host atom's site while that atom stays beside it (within 3.3 Å for the lowest form, unless the path has a lower one, and about 4.7 Å on the way, or 0.3 Å more in the larger cell). It leaves out the energy to form the defect, and any trapping at others.", "method": "Plane-wave PAW DFT in our DFT code, on the host's r²SCAN lattice, with the supercell fixed and all atoms free. Forms were relaxed from many starts and joined by climbing-image elastic bands, in r²SCAN at 420 eV, in 64 sites with 2×2×2 k-points. The search then went on from its low forms and hops in 216 sites with one mean-value k-point. In all it took 222 relaxations and 142 bands in r²SCAN. r²SCAN's barrier is from single points on the deciding structures, at 520 eV with 2×2×2 k-points. HSE06's adds to each of those the change from r²SCAN to HSE06 in the 64-site cell, where both relaxed the forms and the bands. HSE06 had no search of its own. The barrier has no spin polarisation. Single points at 420 eV, with the searches' k-points, then tested the lowest form and the highest saddle against r²SCAN's triplet and, if that lay under 2.5 eV above, against a start with opposite spins. Warnings about magnetism can come from those. A charged cell has a uniform background, and no correction, which would nearly cancel in a barrier. There is no zero-point, thermal, spin–orbit or added dispersion term.", "known_errors": "Against measured barriers of interstitials, r²SCAN missed 13 in covalent semiconductors, mostly silicon, by 0.11 eV on average (at worst 0.75 too low); 5 of H, Li and He in TiO₂, SnO₂ and In₂O₃ by 0.42 eV on average (at worst 1.15 too low); and 10 loosely measured ones, most in nitrides, by 0.43 eV on average (at worst 1.15 too low). HSE06 did about as well. None was of a halogen or in HfO₂, ZrO₂ or Al₂O₃, and a measured barrier can include trapping or be along a harder direction. The search can miss a lower form or path. A second one, with other random starts and twice the effort, moved 3 of 97 barriers by over 0.1 eV. VASP, on the same structures, came within 0.02 eV of 18 r²SCAN barriers of closed-shell defects in hosts with a gap, on average, and 0.11 at worst.", "doubts": ["Some of these results are doubtful; see the notes after them."], "migration_barrier_eV": {"r2SCAN": 1.03, "HSE06": 0.92}, "r2SCAN_barrier_is_for_travel": "in all three dimensions", "directions": {"about": "These are r²SCAN's as relaxed, and those by extent count from form A. Directions and planes are in the conventional cell, and stand for their equivalents, which together may span more dimensions than one path does. All but the lowest had a lighter search, and so are upper bounds.", "r2SCAN_barriers_by_extent_of_travel_eV": {"in all three dimensions": 1.01}, "if_it_never_rests_on_a_host_site": {"r2SCAN_barrier_eV": 0.91, "from_a_form_whose_r2SCAN_energy_is_eV": 0.4, "which_is": "Sb between the sites, with a displaced Si atom 2.6 Å from it. Nearest to the guest are 4 Si at 2.50 to 2.63 Å and 3 Si at 2.95 to 3.12 Å."}}, "path": {"about": "Structures and energies here are r²SCAN's as relaxed, before the final single points, and energies count from form A. A letter stands for all of a form's copies by symmetry, and a hop may be taken either way. Up to five of the lowest forms are listed, with those on the path. Other atoms than those named may lie well off their sites. A hop's end can differ from its form's energy, since with few k-points the copies do, and since nearly alike structures count as one form.", "forms": {"A": {"r2SCAN_energy_eV": 0.0, "is": "Sb on a site of Si, with a displaced Si atom 3.2 Å from it. Nearest to the guest are 4 Si at 2.57 to 2.59 Å."}, "B": {"r2SCAN_energy_eV": 0.06, "is": "Sb on a site of Si, with a displaced Si atom 4.5 Å from it. Nearest to the guest are 4 Si at 2.56 to 2.63 Å."}, "C": {"r2SCAN_energy_eV": 0.19, "is": "Sb on a site of Si, with a displaced Si atom 3.5 Å from it. Nearest to the guest are 4 Si at 2.55 to 2.57 Å."}, "D": {"r2SCAN_energy_eV": 0.2, "is": "Sb on a site of Si, with a displaced Si atom 2.6 Å from it. Nearest to the guest are 4 Si at 2.55 to 2.57 Å."}, "E": {"r2SCAN_energy_eV": 0.31, "is": "Sb on a site of Si, with a displaced Si atom 4.4 Å from it. Nearest to the guest are 4 Si at 2.56 to 2.57 Å and 1 Si at 3.07 Å."}, "F": {"r2SCAN_energy_eV": 0.4, "is": "Sb between the sites, with a displaced Si atom 2.6 Å from it. Nearest to the guest are 4 Si at 2.50 to 2.63 Å and 3 Si at 2.95 to 3.12 Å."}, "G": {"r2SCAN_energy_eV": 0.43, "is": "Sb on a site of Si, with a displaced Si atom 2.7 Å from it. Nearest to the guest are 5 Si at 2.55 to 2.70 Å."}, "H": {"r2SCAN_energy_eV": 0.62, "is": "Sb on a site of Si, with a displaced Si atom 2.7 Å from it. Nearest to the guest are 5 Si at 2.56 to 2.69 Å."}}, "hops": [{"hop": 1, "between": ["E", "A"], "largest_moves": "Si by 1.3 Å and Si by 1.1 Å", "r2SCAN_energies_along_it_eV": [0.31, 0.32, 0.29, 0.18, 0.01]}, {"hop": 2, "between": ["E", "B"], "largest_moves": "Si by 1.2 Å and Si by 1.1 Å", "r2SCAN_energies_along_it_eV": [0.31, 0.36, 0.52, 0.31, 0.06]}, {"hop": 3, "between": ["B", "C"], "largest_moves": "Si by 1.8 Å", "r2SCAN_energies_along_it_eV": [0.06, 0.56, 0.3, 0.21, 0.19]}, {"hop": 4, "between": ["C", "G"], "largest_moves": "Si by 1.4 Å", "r2SCAN_energies_along_it_eV": [0.18, 0.29, 0.66, 0.51, 0.43]}, {"hop": 5, "between": ["G", "F"], "largest_moves": "Si by 1.4 Å and Sb by 1.1 Å", "r2SCAN_energies_along_it_eV": [0.46, 0.47, 0.6, 0.74, 0.58, 0.48]}, {"hop": 6, "between": ["F", "F"], "largest_moves": "Sb by 1.6 Å, Si by 1.2 Å and Si by 1.2 Å", "r2SCAN_energies_along_it_eV": [0.48, 0.68, 1.01, 0.77, 0.53, 0.4], "is_the_highest": true}], "a_sequence_of_hops_that_repeats": [1, 2, 3, 4, 5, 6, 5, 4, 3, 2, 1], "at_the_highest_saddle": "Nearest to the guest are 2 Si at 2.44 to 2.45 Å, 2 Si at 2.67 to 2.68 Å and 2 Si at 3.03 to 3.05 Å."}, "r2SCAN_as_relaxed_by_sites_in_the_supercell_eV": {"64": 1.07, "216": 1.01, "64, for the larger cell's form and saddle": 1.07}, "structures": {"about": "The cells are the host's r²SCAN ones. The atoms are those within 4.5 Å of the guest, in Å from it, as r²SCAN relaxed them. The saddle needn't lie beside the lowest form.", "space_group": "Fd-3m (227)", "conventional_cell_ang": [[5.444, 0.0, 0.0], [0.0, 5.444, 0.0], [0.0, 0.0, 5.444]], "supercell_ang": [[0.0, -16.332, 0.0], [-16.332, 0.0, 0.0], [0.0, 0.0, -16.332]], "lowest_form": ["Sb 0.00 0.00 0.00", "Si -1.42 1.42 1.60", "Si 1.60 1.42 -1.42", "Si -1.42 -1.60 -1.42", "Si 1.50 -1.50 1.50", "Si -1.87 1.87 -1.87", "Si 0.18 2.73 -2.73", "Si -2.73 2.73 0.18", "Si -2.73 -0.18 -2.73", "Si 2.84 -0.08 -2.71", "Si 2.84 2.71 0.08", "Si -2.71 -2.84 0.08", "Si 0.08 -2.84 -2.71", "Si 0.08 2.71 2.84", "Si -2.71 -0.08 2.84", "Si 2.80 -0.05 2.80", "Si 0.05 -2.80 2.80", "Si 2.80 -2.80 0.05"], "highest_saddle": ["Sb 0.00 0.00 0.00", "Si -2.10 1.20 0.32", "Si 0.40 -1.14 -2.13", "Si -0.08 2.27 1.40", "Si 1.48 -2.23 -0.15", "Si 1.32 0.74 2.63", "Si 2.69 -0.68 1.25", "Si -2.99 -0.64 1.41", "Si 1.46 0.71 -3.04", "Si -1.42 -1.98 2.57", "Si -0.08 -3.39 1.20", "Si 2.64 2.05 -1.48", "Si 1.27 3.45 -0.15", "Si -1.49 -2.12 -2.99", "Si -2.94 2.19 -1.57", "Si -0.07 -0.63 3.95", "Si 4.02 0.69 -0.13"]}, "notes_on_the_results": {"doubts": ["In r²SCAN a form with the displaced host atom further from the guest, or the host further rearranged, lies up to 0.3 eV below the lowest compact form. It isn't the zero here, so the barrier may be too low by that much, or the defect may break up before it travels."]}, "warnings_in_any_run_including_those_set_aside": {"cutoff_below_recommended": "The cutoff of 420 eV is below the recommended 500 eV.", "neb_end_point": "The first end point has a residual force of 0.0968 eV/Å, so the barrier from this end point is underestimated.", "lost_moment": "An atom or the cell lost its initial magnetic moment."}, "run_times": ["a first look at one charge, with several r²SCAN relaxations side by side, in our DFT code (65 atoms): 321 s on 16 vCPUs (AMD EPYC).", "a stretch of the search, which is many r²SCAN relaxations and elastic bands, in our DFT code, 8 runs (65 to 217 atoms): 678 to 6,681 s each on 16 vCPUs (AMD EPYC).", "r²SCAN single point, in our DFT code, 2 runs (65 atoms): 26 to 28 s each on 16 vCPUs (AMD EPYC).", "r²SCAN single point, at the higher cutoff and on the finer mesh, in our DFT code, 4 runs (217 atoms): 148 to 165 s each on 16 vCPUs (AMD EPYC).", "relaxations in r²SCAN and then in HSE06, in our DFT code, 3 runs (65 atoms): 117 to 137 s each on 16 vCPUs (AMD EPYC).", "elastic bands in r²SCAN and then in HSE06, with their ends' relaxations, in our DFT code (65 atoms): 377 s on 16 vCPUs (AMD EPYC).", "HSE06 single point, in our DFT code (65 atoms): 73 s on 16 vCPUs (AMD EPYC).", "r²SCAN single points that test a closed shell against spin-polarised states, in our DFT code (217 atoms): 433 s on 16 vCPUs (AMD EPYC).", "r²SCAN and HSE06 single points that test a closed shell against spin-polarised states, in our DFT code, 2 runs (65 atoms): 478 to 544 s each on 16 vCPUs (AMD EPYC)."]}